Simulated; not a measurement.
{"formula": "Na2Be4(B2O5)(BO3)2", "space_group": "P1", "property": "relaxed structure and ground state", "method": {"name": "LAK", "program": "VASP 6.6.1", "in_general": "The crystal is relaxed with density functional theory in VASP, a plane-wave PAW code, using LAK, a meta-GGA functional, with spin. DFT starts from a learned potential's guess (PET-MAD or PET-OMat) where that lies near the starting structure, and from the starting structure too where the guess goes far. A few collinear magnetic orders are tried wherever a moment survives, and the relaxation keeps the starting symmetry unless such an order lowers it. All this is at 0 K, for perfectly ordered crystals, without zero-point energy, spin–orbit coupling, a Hubbard U or long-range dispersion forces. VASP gives the energies, forces and stresses, and our own optimiser moves the atoms and the cell, with the stress corrected for the finite cutoff."}, "structure": {"cell": {"a": 8.854, "b": 12.727, "c": 15.247, "alpha": 90.02, "beta": 89.98, "gamma": 69.55}, "sites": [["Na", "1a", 0, 0, 0], ["Na", "1a", 0.0011, 0.5035, 0.661], ["Na", "1a", 0.0245, 0.4312, 0.2055], ["Na", "1a", 0.0289, 0.9507, 0.5335], ["Na", "1a", 0.1135, 0.5412, 0.9019], ["Na", "1a", 0.1242, 0.9825, 0.7623], ["Na", "1a", 0.1277, 0.4661, 0.4371], ["Na", "1a", 0.1837, 0.9085, 0.2976], ["Na", "1a", 0.4767, 0.0295, 0.7968], ["Na", "1a", 0.5254, 0.4838, 0.9378], ["Na", "1a", 0.5258, 0.962, 0.2598], ["Na", "1a", 0.5292, 0.4141, 0.4039], ["Na", "1a", 0.6252, 0.0001, 0.0392], ["Na", "1a", 0.625, 0.5129, 0.7011], ["Na", "1a", 0.6467, 0.9623, 0.5101], ["Na", "1a", 0.6571, 0.4378, 0.1599], ["Be", "1a", 0.0361, 0.793, 0.8873], ["Be", "1a", 0.0365, 0.2639, 0.0611], ["Be", "1a", 0.0451, 0.2721, 0.5516], ["Be", "1a", 0.0651, 0.7387, 0.3929], ["Be", "1a", 0.0984, 0.1869, 0.8891], ["Be", "1a", 0.1046, 0.6857, 0.0554], ["Be", "1a", 0.1079, 0.1489, 0.3969], ["Be", "1a", 0.1139, 0.6569, 0.5621], ["Be", "1a", 0.29, 0.2976, 0.8064], ["Be", "1a", 0.3019, 0.7768, 0.6365], ["Be", "1a", 0.3099, 0.2526, 0.3093], ["Be", "1a", 0.3155, 0.7699, 0.1459], ["Be", "1a", 0.3333, 0.18, 0.6456], ["Be", "1a", 0.3358, 0.6995, 0.8089], ["Be", "1a", 0.3356, 0.1763, 0.1369], ["Be", "1a", 0.3615, 0.6486, 0.3025], ["Be", "1a", 0.534, 0.2801, 0.0627], ["Be", "1a", 0.5409, 0.7905, 0.8975], ["Be", "1a", 0.5471, 0.2527, 0.5557], ["Be", "1a", 0.5522, 0.7541, 0.3895], ["Be", "1a", 0.5914, 0.1901, 0.8955], ["Be", "1a", 0.6078, 0.6682, 0.0519], ["Be", "1a", 0.612, 0.6764, 0.5612], ["Be", "1a", 0.6198, 0.1448, 0.3879], ["Be", "1a", 0.7909, 0.2935, 0.8114], ["Be", "1a", 0.8084, 0.7623, 0.1476], ["Be", "1a", 0.8084, 0.7856, 0.6379], ["Be", "1a", 0.8153, 0.2528, 0.3064], ["Be", "1a", 0.8303, 0.6964, 0.8055], ["Be", "1a", 0.836, 0.1646, 0.1388], ["Be", "1a", 0.8377, 0.188, 0.6478], ["Be", "1a", 0.8568, 0.6529, 0.3126], ["B", "1a", 0.0621, 0.2393, 0.7243], ["B", "1a", 0.0736, 0.7244, 0.7248], ["B", "1a", 0.0796, 0.1935, 0.2258], ["B", "1a", 0.0847, 0.7076, 0.2247], ["B", "1a", 0.3035, 0.2467, 0.9747], ["B", "1a", 0.3057, 0.4814, 0.0924], ["B", "1a", 0.3136, 0.7456, 0.9763], ["B", "1a", 0.3164, 0.9858, 0.9385], ["B", "1a", 0.3192, 0.4571, 0.2604], ["B", "1a", 0.322, 0.971, 0.1077], ["B", "1a", 0.3318, 0.977, 0.6069], ["B", "1a", 0.3322, 0.2021, 0.4747], ["B", "1a", 0.3365, 0.7036, 0.4751], ["B", "1a", 0.3413, 0.9559, 0.4379], ["B", "1a", 0.347, 0.488, 0.7641], ["B", "1a", 0.3501, 0.4571, 0.5931], ["B", "1a", 0.5658, 0.7469, 0.7246], ["B", "1a", 0.5671, 0.2293, 0.7267], ["B", "1a", 0.5753, 0.2051, 0.2242], ["B", "1a", 0.592, 0.6914, 0.2233], ["B", "1a", 0.8017, -0.0081, 0.8504], ["B", "1a", 0.8094, 0.2368, 0.9757], ["B", "1a", 0.8182, 0.7391, 0.9755], ["B", "1a", 0.8174, 0.4714, 0.5175], ["B", "1a", 0.8199, 0.2179, 0.4748], ["B", "1a", 0.8214, 0.9861, 0.6824], ["B", "1a", 0.8212, 0.4551, 0.3517], ["B", "1a", 0.8274, 0.7196, 0.4739], ["B", "1a", 0.8362, 0.9623, 0.1824], ["B", "1a", 0.8407, 0.4887, 0.8478], ["B", "1a", 0.8442, 0.4691, 0.0162], ["B", "1a", 0.8699, 0.9469, 0.3517], ["O", "1a", 0.0061, 0.7117, 0.147], ["O", "1a", 0.0116, 0.1771, 0.3028], ["O", "1a", 0.0174, 0.6892, 0.3019], ["O", "1a", 0.1881, 0.018, 0.4152], ["O", "1a", 0.2018, 0.5263, 0.568], ["O", "1a", 0.2087, 0.2536, 0.7237], ["O", "1a", 0.2085, 0.557, 0.0359], ["O", "1a", 0.2143, 0.7465, 0.7236], ["O", "1a", 0.2138, 0.0578, 0.881], ["O", "1a", 0.2183, 0.2199, 0.2248], ["O", "1a", 0.2202, 0.2617, 0.8975], ["O", "1a", 0.2291, 0.239, 0.0521], ["O", "1a", 0.2309, 0.7238, 0.2275], ["O", "1a", 0.2319, 0.7567, 0.8979], ["O", "1a", 0.2334, 0.7533, 0.0541], ["O", "1a", 0.2464, 0.7215, 0.551], ["O", "1a", 0.2453, 0.2232, 0.5511], ["O", "1a", 0.2468, 0.4729, 0.1773], ["O", "1a", 0.2496, 0.2081, 0.3972], ["O", "1a", 0.25, 0.9088, 0.6304], ["O", "1a", 0.2633, 0.4273, 0.7993], ["O", "1a", 0.2585, 0.9753, 0.0225], ["O", "1a", 0.2646, 0.6917, 0.3978], ["O", "1a", 0.2892, 0.3827, 0.3162], ["O", "1a", 0.3057, 0.8955, 0.1658], ["O", "1a", 0.3575, 0.0512, 0.6633], ["O", "1a", 0.3865, 0.5659, 0.8118], ["O", "1a", 0.3973, 0.0441, 0.1296], ["O", "1a", 0.3975, 0.9675, 0.522], ["O", "1a", 0.4063, 0.4673, 0.678], ["O", "1a", 0.4111, 0.5181, 0.285], ["O", "1a", 0.4455, 0.8851, 0.3801], ["O", "1a", 0.4482, 0.3808, 0.5375], ["O", "1a", 0.457, 0.4122, 0.0698], ["O", "1a", 0.4646, 0.2334, 0.9765], ["O", "1a", 0.4689, 0.9218, 0.9153], ["O", "1a", 0.4766, 0.7235, 0.9736], ["O", "1a", 0.4847, 0.7505, 0.802], ["O", "1a", 0.4895, 0.2224, 0.8041], ["O", "1a", 0.4921, 0.7015, 0.4761], ["O", "1a", 0.492, 0.216, 0.1474], ["O", "1a", 0.497, 0.178, 0.4754], ["O", "1a", 0.5007, 0.2096, 0.6497], ["O", "1a", 0.5014, 0.7202, 0.6491], ["O", "1a", 0.5087, 0.1815, 0.2996], ["O", "1a", 0.5126, 0.691, 0.1462], ["O", "1a", 0.5173, 0.689, 0.3018], ["O", "1a", 0.6922, 0.5377, 0.0359], ["O", "1a", 0.6975, 0.0598, 0.9092], ["O", "1a", 0.707, 0.253, 0.7263], ["O", "1a", 0.7115, 0.7623, 0.7236], ["O", "1a", 0.7224, 0.2185, 0.2244], ["O", "1a", 0.7202, 0.2575, 0.9004], ["O", "1a", 0.7271, 0.0156, 0.385], ["O", "1a", 0.7279, 0.5493, 0.5753], ["O", "1a", 0.7332, 0.239, 0.0544], ["O", "1a", 0.7365, 0.7497, 0.5491], ["O", "1a", 0.7365, 0.2241, 0.3968], ["O", "1a", 0.7379, 0.7455, 0.8976], ["O", "1a", 0.742, 0.2201, 0.5525], ["O", "1a", 0.7425, 0.7336, 0.0527], ["O", "1a", 0.7453, 0.6948, 0.2237], ["O", "1a", 0.7457, -0.0068, 0.7643], ["O", "1a", 0.7489, 0.7241, 0.3959], ["O", "1a", 0.749, 0.895, 0.1651], ["O", "1a", 0.7517, 0.4607, 0.4353], ["O", "1a", 0.7567, 0.4243, 0.8196], ["O", "1a", 0.7978, 0.382, 0.2926], ["O", "1a", 0.812, 0.9085, 0.6239], ["O", "1a", 0.8492, 0.0377, 0.1222], ["O", "1a", 0.8687, 0.565, 0.7936], ["O", "1a", 0.9025, 0.0559, 0.6629], ["O", "1a", 0.9075, 0.4766, 0.9327], ["O", "1a", 0.9081, 0.5215, 0.3313], ["O", "1a", 0.9117, 0.9559, 0.2637], ["O", "1a", 0.9323, 0.3926, 0.0754], ["O", "1a", 0.9542, 0.9243, 0.8725], ["O", "1a", 0.9707, 0.404, 0.537], ["O", "1a", 0.9741, 0.7387, 0.9742], ["O", "1a", 0.9737, 0.2116, 0.9745], ["O", "1a", 0.9786, 0.2076, 0.4746], ["O", "1a", 0.984, 0.8713, 0.4017], ["O", "1a", 0.9854, 0.2373, 0.6468], ["O", "1a", 0.9896, 0.2262, 0.8014], ["O", "1a", 0.9933, 0.6846, 0.4755], ["O", "1a", 0.9992, 0.7234, 0.8035], ["O", "1a", 1.0036, 0.7028, 0.6498], ["O", "1a", 1.0046, 0.1918, 0.1472]], "relaxed_in": "LAK", "starting_structure": "a measured one from the Crystallography Open Database", "before_relaxation": {"space_group": "P1", "cell": {"a": 8.844, "b": 12.735, "c": 15.25, "alpha": 89.93, "beta": 89.99, "gamma": 69.72}, "sites": [["Na", "1a", 0, 0, 0], ["Na", "1a", 0.0025, 0.5098, 0.6592], ["Na", "1a", 0.0174, 0.4469, 0.1992], ["Na", "1a", 0.0224, 0.9625, 0.5289], ["Na", "1a", 0.1113, 0.5504, 0.8976], ["Na", "1a", 0.1203, 0.9934, 0.7582], ["Na", "1a", 0.124, 0.4772, 0.4324], ["Na", "1a", 0.1764, 0.9208, 0.2933], ["Na", "1a", 0.472, 0.0388, 0.7917], ["Na", "1a", 0.5167, 0.4963, 0.934], ["Na", "1a", 0.5195, 0.9737, 0.256], ["Na", "1a", 0.5231, 0.4264, 0.3996], ["Na", "1a", 0.6191, 0.0129, 0.0351], ["Na", "1a", 0.6266, 0.5157, 0.694], ["Na", "1a", 0.6404, 0.9753, 0.5073], ["Na", "1a", 0.6527, 0.4481, 0.1559], ["Be", "1a", 0.0294, 0.8028, 0.8827], ["Be", "1a", 0.0321, 0.2748, 0.0568], ["Be", "1a", 0.0405, 0.2827, 0.5473], ["Be", "1a", 0.0571, 0.751, 0.3886], ["Be", "1a", 0.0942, 0.1981, 0.8851], ["Be", "1a", 0.1, 0.6957, 0.051], ["Be", "1a", 0.1042, 0.1602, 0.3929], ["Be", "1a", 0.1083, 0.6684, 0.5578], ["Be", "1a", 0.2859, 0.3081, 0.802], ["Be", "1a", 0.2971, 0.7875, 0.6321], ["Be", "1a", 0.3056, 0.2641, 0.3047], ["Be", "1a", 0.3092, 0.7814, 0.1414], ["Be", "1a", 0.3294, 0.1906, 0.6412], ["Be", "1a", 0.3289, 0.7095, 0.8042], ["Be", "1a", 0.3299, 0.1873, 0.1324], ["Be", "1a", 0.3536, 0.662, 0.2982], ["Be", "1a", 0.5298, 0.2902, 0.0581], ["Be", "1a", 0.5354, 0.7984, 0.8928], ["Be", "1a", 0.5425, 0.2648, 0.5514], ["Be", "1a", 0.5459, 0.7662, 0.3854], ["Be", "1a", 0.5873, 0.201, 0.8906], ["Be", "1a", 0.6022, 0.6788, 0.0479], ["Be", "1a", 0.6065, 0.6871, 0.557], ["Be", "1a", 0.6148, 0.1574, 0.3841], ["Be", "1a", 0.7879, 0.3041, 0.8077], ["Be", "1a", 0.8017, 0.7743, 0.1429], ["Be", "1a", 0.8032, 0.7953, 0.6339], ["Be", "1a", 0.8116, 0.2641, 0.302], ["Be", "1a", 0.8241, 0.706, 0.8007], ["Be", "1a", 0.8313, 0.1758, 0.1346], ["Be", "1a", 0.8325, 0.1986, 0.643], ["Be", "1a", 0.8495, 0.6652, 0.3087], ["B", "1a", 0.0581, 0.2491, 0.7201], ["B", "1a", 0.0668, 0.736, 0.7201], ["B", "1a", 0.0751, 0.2052, 0.2217], ["B", "1a", 0.0776, 0.719, 0.2201], ["B", "1a", 0.2983, 0.2576, 0.9704], ["B", "1a", 0.3018, 0.4925, 0.0885], ["B", "1a", 0.3069, 0.7564, 0.9718], ["B", "1a", 0.3118, 0.9954, 0.9335], ["B", "1a", 0.3141, 0.4692, 0.2566], ["B", "1a", 0.3169, 0.982, 0.1032], ["B", "1a", 0.3259, 0.9886, 0.6025], ["B", "1a", 0.3265, 0.2142, 0.4708], ["B", "1a", 0.3291, 0.7163, 0.4704], ["B", "1a", 0.3363, 0.9676, 0.4331], ["B", "1a", 0.3386, 0.4991, 0.7599], ["B", "1a", 0.3451, 0.4696, 0.5889], ["B", "1a", 0.56, 0.7553, 0.7199], ["B", "1a", 0.5625, 0.241, 0.722], ["B", "1a", 0.5708, 0.2164, 0.22], ["B", "1a", 0.585, 0.7037, 0.2192], ["B", "1a", 0.7959, 0.003, 0.8471], ["B", "1a", 0.8056, 0.2468, 0.9714], ["B", "1a", 0.8122, 0.749, 0.9709], ["B", "1a", 0.8126, 0.482, 0.5125], ["B", "1a", 0.8151, 0.2298, 0.4704], ["B", "1a", 0.8161, 0.9964, 0.678], ["B", "1a", 0.8167, 0.4661, 0.3471], ["B", "1a", 0.8209, 0.7303, 0.4698], ["B", "1a", 0.83, 0.973, 0.179], ["B", "1a", 0.8353, 0.499, 0.8435], ["B", "1a", 0.8389, 0.4804, 0.0116], ["B", "1a", 0.8614, 0.9582, 0.3486], ["O", "1a", 0, 0.7215, 0.1423], ["O", "1a", 0.0072, 0.1879, 0.2985], ["O", "1a", 0.0105, 0.701, 0.2976], ["O", "1a", 0.1843, 0.0297, 0.4107], ["O", "1a", 0.1979, 0.5389, 0.5634], ["O", "1a", 0.2043, 0.2634, 0.7195], ["O", "1a", 0.2068, 0.5687, 0.0318], ["O", "1a", 0.2081, 0.7584, 0.719], ["O", "1a", 0.2094, 0.0693, 0.8768], ["O", "1a", 0.2144, 0.2308, 0.2205], ["O", "1a", 0.2153, 0.273, 0.893], ["O", "1a", 0.2244, 0.2505, 0.0481], ["O", "1a", 0.2242, 0.735, 0.2226], ["O", "1a", 0.2254, 0.768, 0.8933], ["O", "1a", 0.2256, 0.7662, 0.0497], ["O", "1a", 0.2391, 0.735, 0.5465], ["O", "1a", 0.2398, 0.2351, 0.5467], ["O", "1a", 0.2416, 0.4859, 0.1728], ["O", "1a", 0.2447, 0.2201, 0.3927], ["O", "1a", 0.2468, 0.9201, 0.6258], ["O", "1a", 0.2545, 0.4376, 0.7924], ["O", "1a", 0.2555, 0.9848, 0.0178], ["O", "1a", 0.2571, 0.7049, 0.3931], ["O", "1a", 0.285, 0.3937, 0.311], ["O", "1a", 0.2996, 0.9064, 0.1613], ["O", "1a", 0.3532, 0.0625, 0.658], ["O", "1a", 0.3751, 0.5769, 0.8082], ["O", "1a", 0.3909, 0.0552, 0.1254], ["O", "1a", 0.3922, 0.9803, 0.5174], ["O", "1a", 0.4007, 0.4792, 0.6742], ["O", "1a", 0.4037, 0.5311, 0.2819], ["O", "1a", 0.4402, 0.8964, 0.3763], ["O", "1a", 0.4438, 0.3934, 0.5339], ["O", "1a", 0.452, 0.4222, 0.0659], ["O", "1a", 0.46, 0.2443, 0.972], ["O", "1a", 0.4625, 0.9301, 0.9092], ["O", "1a", 0.4704, 0.7326, 0.9692], ["O", "1a", 0.4804, 0.7574, 0.7976], ["O", "1a", 0.4844, 0.235, 0.7996], ["O", "1a", 0.4855, 0.713, 0.4713], ["O", "1a", 0.4882, 0.2256, 0.1429], ["O", "1a", 0.4914, 0.1917, 0.4707], ["O", "1a", 0.4961, 0.2211, 0.645], ["O", "1a", 0.4957, 0.7302, 0.6441], ["O", "1a", 0.5042, 0.1928, 0.2956], ["O", "1a", 0.5056, 0.7025, 0.1416], ["O", "1a", 0.51, 0.7018, 0.2974], ["O", "1a", 0.6881, 0.5491, 0.0326], ["O", "1a", 0.69, 0.071, 0.9044], ["O", "1a", 0.7025, 0.2645, 0.7218], ["O", "1a", 0.7059, 0.7716, 0.7191], ["O", "1a", 0.7174, 0.2304, 0.22], ["O", "1a", 0.7169, 0.267, 0.8955], ["O", "1a", 0.72, 0.0286, 0.382], ["O", "1a", 0.722, 0.5607, 0.5693], ["O", "1a", 0.7288, 0.2491, 0.05], ["O", "1a", 0.7309, 0.7604, 0.5451], ["O", "1a", 0.7321, 0.2351, 0.3921], ["O", "1a", 0.7324, 0.755, 0.8931], ["O", "1a", 0.7364, 0.2334, 0.5482], ["O", "1a", 0.7355, 0.7455, 0.0484], ["O", "1a", 0.7384, 0.7074, 0.2192], ["O", "1a", 0.7413, 0.0055, 0.7604], ["O", "1a", 0.7425, 0.7351, 0.3914], ["O", "1a", 0.745, 0.9058, 0.1601], ["O", "1a", 0.7489, 0.4701, 0.4306], ["O", "1a", 0.753, 0.4337, 0.8154], ["O", "1a", 0.7941, 0.3926, 0.2882], ["O", "1a", 0.806, 0.9188, 0.6212], ["O", "1a", 0.8453, 0.0487, 0.1197], ["O", "1a", 0.8631, 0.5754, 0.7892], ["O", "1a", 0.8957, 0.0671, 0.6572], ["O", "1a", 0.9011, 0.4884, 0.9285], ["O", "1a", 0.9014, 0.5335, 0.3259], ["O", "1a", 0.903, 0.9671, 0.2608], ["O", "1a", 0.9279, 0.4038, 0.0701], ["O", "1a", 0.9465, 0.9344, 0.8699], ["O", "1a", 0.9655, 0.4145, 0.534], ["O", "1a", 0.9684, 0.7486, 0.9699], ["O", "1a", 0.9691, 0.2234, 0.9701], ["O", "1a", 0.9747, 0.2181, 0.4702], ["O", "1a", 0.9746, 0.883, 0.3982], ["O", "1a", 0.9812, 0.247, 0.6426], ["O", "1a", 0.9853, 0.236, 0.7972], ["O", "1a", 0.9874, 0.6957, 0.471], ["O", "1a", 0.9923, 0.7348, 0.799], ["O", "1a", 0.9978, 0.714, 0.645], ["O", "1a", 0.9995, 0.2037, 0.1427]]}}, "values": {"volume_Å3_per_atom": 9.58, "density_g_per_cm3": 2.49, "formation_energy_eV_per_atom": -2.682, "band_gap_eV": 5.53, "least_direct_gap_eV": 5.53, "magnetic_order": "none"}, "measured": ["The calculation began from the structure of COD 4121298 (Journal of the American Chemical Society, 2013, doi:10.1021/ja410543w)."], "notes_on_the_results": {"notes": ["Relaxed Na₂Be₄(B₂O₅)(BO₃)₂: space group P1, 168 atoms in the primitive cell, 9.58 Å³ per atom, 2.49 g/cm³", "Neighbours: Na1 has 9 O (3 at 2.23 to 2.27 and 6 at 2.65 to 3.33 Å) and 2 Be at 2.97 and 3.07 Å [2 more O at 3.43 to 3.44 Å]. Na2 and Na7 have 7 O (5 at 2.31 to 2.68 and 2 at 3.03 to 3.21 Å) and 1 Be at 2.91 to 3.05 Å [more O from 3.35 Å]. Na3 has 6 O (3 at 2.25 to 2.29 and 3 at 2.65 to 2.78 Å) [1 more O at 3.24 Å]. Na4 and Na13 have 6 O at 2.29 to 2.97 Å [more O from 3.06 Å]. Na5 has 7 O (3 at 2.23 to 2.30 and 4 at 2.62 to 2.89 Å) [2 more O at 3.26 to 3.35 Å]. Na6 has 7 O (4 at 2.31 to 2.53 and 3 at 2.89 to 2.97 Å) [2 more O at 3.31 to 3.39 Å]. Na8 has 6 O at 2.26 to 2.56 Å [1 more O at 3.01 Å]. Na9 and Na12 have 6 O at 2.25 to 2.83 Å [more O from 3.21 Å]. Na10 has 7 O at 2.32 to 3.02 Å [2 more O at 3.35 to 3.39 Å]. Na11 has 6 O (3 at 2.31 to 2.35 and 3 at 2.78 to 2.85 Å) [2 more O at 3.32 to 3.39 Å]. Na14 has 8 O (3 at 2.23 to 2.24 and 5 at 2.60 to 3.23 Å) and 2 Be at 2.95 and 3.15 Å [1 more O at 3.53 Å]. Na15 has 5 O (3 at 2.19 to 2.22 and 2 at 2.61 to 2.65 Å) [1 more O at 3.05 Å]. Na16 has 8 O at 2.35 to 3.03 Å and 1 Be at 2.99 Å [3 more O at 3.51 to 3.61 Å]. Be1 to Be32 have 4 O at 1.57 to 1.70 Å [BeO₄ tetrahedron, angles 103 to 118°]. B1 to B32 have 3 O at 1.35 to 1.41 Å. O1 to O3, O11, O12, O14, O17, O19, O23, O38, O40, O41, O43, O47, O51, O59 to O62, O64, O81, O83 and O88 have 1 B at 1.36 to 1.38 Å and 2 Be at 1.62 to 1.68 Å. O4, O25, O31, O36, O54, O55, O67, O69 and O76 have 1 B at 1.35 to 1.36 Å, 1 Be at 1.59 to 1.60 Å and 2 Na (1 at 2.22 to 2.28 and 1 at 2.57 to 2.85 Å). O5, O9, O20, O28, O32, O34, O48, O65, O72, O74, O77, O78 and O82 have 1 B at 1.36 to 1.37 Å, 1 Be at 1.57 to 1.61 Å and 2 Na at 2.27 to 2.57 Å. O6 has 1 B at 1.37 Å, 2 Be at 1.64 and 1.67 Å and 2 Na at 3.21 Å. O7, O21, O26 and O33 have 1 B at 1.35 Å, 1 Be at 1.58 to 1.60 Å and 2 Na (1 at 2.23 to 2.26 and 1 at 2.93 to 3.07 Å). O8, O10, O16, O35, O42, O45, O52, O53, O56, O80, O85 and O86 have 1 B at 1.37 to 1.38 Å, 2 Be at 1.63 to 1.70 Å and 1 Na at 2.65 to 2.97 Å. O13, O39, O44, O57, O58, O79 and O87 have 1 B at 1.37 to 1.39 Å, 2 Be at 1.63 to 1.69 Å and 1 Na at 2.48 to 2.62 Å. O15, O37, O46, O50 and O84 have 1 B at 1.37 to 1.38 Å, 2 Be at 1.62 to 1.68 Å and 1 Na at 2.97 to 3.21 Å. O18, O22, O29, O30, O63, O66, O73 and O75 have 2 B at 1.40 to 1.41 Å (129 to 139° apart) and 1 Na at 2.19 to 2.33 Å. O24, O27, O49, O68 and O71 have 1 B at 1.36 to 1.37 Å, 1 Be at 1.60 to 1.61 Å and 3 Na (1 at 2.29 to 2.35 and 2 at 2.60 to 2.89 Å). O70 has 1 B at 1.36 Å, 1 Be at 1.60 Å and 2 Na at 2.24 and 2.53 Å. The shortest Na–B distance is 2.73 Å, Be–Be 2.74 Å, Na–Be 2.90 Å and Na–Na 3.30 Å.", "DFT ends in this structure both from the starting structure and from a learned potential's guess.", "Formation energy: −2.682 eV per atom, from bcc Na (space group Im-3m), hcp Be (space group P6_3/mmc), α-rhombohedral B (space group R-3m) and O₂ molecules.", "Magnetism: no moments survive from a start with parallel spins.", "Band gap (LAK): 5.53 eV, direct, at Γ."]}, "run_times": {"this_calculation": ["The learned potential PET-MAD, first guess at the structure, which DFT may not use (168 atoms): 5.6 min on 4 vCPUs (AMD EPYC).", "VASP, LAK single point, 2 runs (168 atoms, 4 k-points, spin-polarised, light settings): 56 to 73 min each on 16 vCPUs.", "VASP, LAK single point (168 atoms, 12 k-points): 42 min on 32 vCPUs (AMD EPYC).", "The learned potential PET-OMat, finite-difference Hessian to precondition DFT's relaxation, 2 runs (168 atoms): 4.9 to 5.4 min each on 4 vCPUs (Intel Xeon).", "VASP, LAK relaxation, 2 runs (168 atoms, 4 k-points): 82 min (5 steps) and 2.5 h (11 steps) on 32 vCPUs (AMD EPYC).", "VASP, LAK single point with band energies (168 atoms, 8 k-points, bands at 51 k-points): 3.9 h on 32 vCPUs (AMD EPYC).", "Together these used 307 vCPU-hours."]}}